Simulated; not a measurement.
{"formula": "Tl2CaMgCl6", "space_group": "C2/m", "property": "electric field gradients and quadrupole couplings", "method": {"name": "r²SCAN+rVV10", "program": "dft", "known_error": "In our tests on 74 crystals, 83 quadrupole couplings of various elements lay typically 10% from the measured ones, and within 25% four times in five, though small ones can be far off."}, "notes": ["The gradients are for atoms at rest. Vzz is the tensor's principal value of largest size. A coupling is the size of eQVzz/h, for the isotope's tabulated quadrupole moment Q (Stone, IAEA, INDC(NDS)-0833, 2021). A site's number counts its element's sites in the structure's order.", "Spin–orbit coupling is left out, which can move the gradients at and beside Tl. In our tests it moved some heavy elements' by next to nothing, and Bi's in Bi₂Se₃ by over half.", "We haven't compared a gradient at Tl with measurement, so the known error doesn't cover it.", "The remaining notes are on the crystal's structure and ground state.", "Without spin–orbit coupling, the gap in r²SCAN+rVV10 of a halide of Tl or Pb is typically about 10% too narrow.", "With spin–orbit coupling a gap in r²SCAN+rVV10 is usually too narrow, so it needn't be nearer the real one than the gap without."], "caution": "Some of these results are doubtful; see the notes after them.", "values": {"sites": {"Tl": {"Vzz_1e21_V_per_m2": -3.86, "asymmetry": 0.24}, "Ca": {"Vzz_1e21_V_per_m2": 0.55, "asymmetry": 0.5, "isotope": "43Ca", "quadrupole_coupling_size_MHz": 0.547, "highest_NQR_line_MHz": 0.114}, "Mg": {"Vzz_1e21_V_per_m2": -0.16, "asymmetry": 0.92, "isotope": "25Mg", "quadrupole_coupling_size_MHz": 0.77, "highest_NQR_line_MHz": 0.206}, "Cl1": {"Vzz_1e21_V_per_m2": 4.81, "asymmetry": 0.04, "Vzz_axis": "towards a neighbouring Mg", "isotope": "35Cl", "quadrupole_coupling_size_MHz": 9.5, "highest_NQR_line_MHz": 4.75}, "Cl2": {"Vzz_1e21_V_per_m2": 4.48, "asymmetry": 0.14, "Vzz_axis": "towards a neighbouring Mg", "isotope": "35Cl", "quadrupole_coupling_size_MHz": 8.85, "highest_NQR_line_MHz": 4.44}}}, "structure": {"cell": {"a": 12.372, "b": 7.157, "c": 7.312, "beta": 125.46}, "sites": [["Tl", "4i", 0.2467, 0, 0.7357], ["Ca", "2a", 0, 0, 0], ["Mg", "2d", 0, 0.5, 0.5], ["Cl", "4i", 0.2609, 0, 0.1867], ["Cl", "8j", 0.0412, 0.2572, 0.3029]], "relaxed_in": "r²SCAN+rVV10", "starting_structure": "a calculated one from the Alexandria database"}, "ground_state": {"method": "r²SCAN+rVV10", "program": "dft", "energy_above_hull_meV_per_atom": 14, "magnetic_order": "none"}, "notes_on_the_results": {"notes": ["By Löwdin's projections, Cl1's p orbital along the axis of Vzz holds 1.84 electrons, and the two across it 1.88 each on average; Cl2's p orbital along the axis of Vzz holds 1.84 electrons, and the two across it 1.87 each on average. These counts move charge from anions to cations, so they compare only between sites with like neighbours, and to about 0.03 electron. In our tests an imbalance of under 0.2 electron followed the gradient poorly.", "Where the asymmetry is near 1, Vzz's sign and axis say little."]}, "run_times": {"this_property": ["r²SCAN+rVV10 single point with electric field gradients (10 atoms, 144 k-points): 39 s on 4 vCPUs (Intel Xeon).", "r²SCAN+rVV10 single point (10 atoms, 144 k-points): 59 s on 4 vCPUs (Intel Xeon).", "Together these used 6.5 vCPU-minutes."]}}